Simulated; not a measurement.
{"series": "Cl atoms through sheets with one chalcogen vacancy in the upper face", "what_changes": "the sheet", "about": "These values are gathered from the members' own records, and the series may have further members that aren't given here. A pair of members is compared in the methods that have both. The methods disagree on it if two put it in opposite orders, each by more than any stated margin, and it's otherwise too close to tell if one is within that margin. Signs are counted likewise. A percentage is null where the mean size is within the margin. Agreement between methods doesn't show that they're right.", "quantities": [{"quantity": "the barrier for one neutral atom to pass through, from where it lands on the upper face (0 where it falls into the opening; a low one can hide a deep trap, as it leaves out the energy to get away), in eV", "methods_and_checks": ["Plane-wave PAW DFT in VASP 6.6.1, on a neutral, free-standing sheet. r²SCAN+rVV10 (in TaS₂ and NbS₂, rev-vdW-DF2) relaxed the minima and paths, which the learned potential PET-MAD-S 1.6 proposed, and the other functionals are single points at its structures. Energies are static, with no zero-point terms. This kind missed its only measured barrier: r²SCAN+rVV10 gives 4.2 eV for H through flat graphene, four times the 1.0 eV that one lab infers for it (Sun et al., arXiv:1912.09220), perhaps of another process. H's binding to graphene is within 3% of a value inferred from its lifetime on graphite, and Si's bond in graphene's vacancy within 4% of its imaged length. Six of seven observed sites or moments are right. The exception is H on h-BN, which is seen on B in a thin film, and here rests unbonded. Nothing is checked for the chalcogenides, or for a barrier at a defect. The search can miss a lower path or minimum. Two random cases that were searched again, harder and from another seed, gave the same within 1 meV, which is too few to say how often. The cell's size is still untested for atoms. The other functionals are at the main one's lattice constant, so part of their spread is strain. In graphene and h-BN, RPBE gains about 0.8 eV for each Å by which the sheet's bonds lengthen in all, which can be most of a low barrier, and rev-vdW-DF2 a third of that. "], "members": [{"member": "monolayer 1H-MoS₂", "note": "In r²SCAN+rVV10 the top lies 3.4 eV over the free atom, so a landed atom leaves the sheet more easily than it passes, unless leaving has as high a barrier, which wasn't calculated. At the top of the path the guest has pulled one of the sheet's atoms from its place.", "r²SCAN+rVV10": 6.65, "HSE06+D3(BJ)": 6.43, "rev-vdW-DF2": 6.46, "RPBE+D3(0)": 6.47}, {"member": "monolayer 1H-WSe₂", "note": "In r²SCAN+rVV10 the top lies 4.1 eV over the free atom, so a landed atom leaves the sheet more easily than it passes, unless leaving has as high a barrier, which wasn't calculated. From above the atom first stopped at a height of 1.7 Å, but a way with no hump of over 0.1 eV leads on from there to a minimum that is 0.12 eV lower, in r²SCAN+rVV10 on the quicker settings. So that minimum is taken as the landing.", "r²SCAN+rVV10": 7.08, "HSE06+D3(BJ)": 7.25, "rev-vdW-DF2": 6.62, "RPBE+D3(0)": 6.72}, {"member": "monolayer 1H-WS₂", "note": "In r²SCAN+rVV10 the top lies 5.0 eV over the free atom, so a landed atom leaves the sheet more easily than it passes, unless leaving has as high a barrier, which wasn't calculated.", "r²SCAN+rVV10": 7.91, "HSE06+D3(BJ)": 8.16, "rev-vdW-DF2": 7.42, "RPBE+D3(0)": 7.61}], "agreement": {"margin": 0.1, "all methods": {"on_each_member's_sign": {"agree": 3, "disagree": 0}, "on_each_pair's_order": {"agree": 3, "disagree": 0}}, "HSE06+D3(BJ) against r²SCAN+rVV10": {"on_each_member's_sign": {"agree": 3, "disagree": 0}, "on_each_pair's_order": {"agree": 3, "disagree": 0}, "mean_difference": 0.0667, "mean_absolute_difference_as_percent_of_the_mean_size": 3.0, "mean_absolute_difference_in_changes_between_members_as_percent_of_their_mean_size": 37.3}, "rev-vdW-DF2 against r²SCAN+rVV10": {"on_each_member's_sign": {"agree": 3, "disagree": 0}, "on_each_pair's_order": {"agree": 3, "disagree": 0}, "mean_difference": -0.38, "mean_absolute_difference_as_percent_of_the_mean_size": 5.3, "mean_absolute_difference_in_changes_between_members_as_percent_of_their_mean_size": 23.8}, "RPBE+D3(0) against r²SCAN+rVV10": {"on_each_member's_sign": {"agree": 3, "disagree": 0}, "on_each_pair's_order": {"agree": 3, "disagree": 0}, "mean_difference": -0.28, "mean_absolute_difference_as_percent_of_the_mean_size": 3.9, "mean_absolute_difference_in_changes_between_members_as_percent_of_their_mean_size": 14.3}}}, {"quantity": "the atom's binding energy in the deepest minimum that was found at the opening with the sheet's atoms in their places, from the free atom (positive where it binds), in eV", "methods_and_checks": ["Plane-wave PAW DFT in VASP 6.6.1, on a neutral, free-standing sheet. r²SCAN+rVV10 (in TaS₂ and NbS₂, rev-vdW-DF2) relaxed the minima and paths, which the learned potential PET-MAD-S 1.6 proposed, and the other functionals are single points at its structures. Energies are static, with no zero-point terms. This kind missed its only measured barrier: r²SCAN+rVV10 gives 4.2 eV for H through flat graphene, four times the 1.0 eV that one lab infers for it (Sun et al., arXiv:1912.09220), perhaps of another process. H's binding to graphene is within 3% of a value inferred from its lifetime on graphite, and Si's bond in graphene's vacancy within 4% of its imaged length. Six of seven observed sites or moments are right. The exception is H on h-BN, which is seen on B in a thin film, and here rests unbonded. Nothing is checked for the chalcogenides, or for a barrier at a defect. The search can miss a lower path or minimum. Two random cases that were searched again, harder and from another seed, gave the same within 1 meV, which is too few to say how often. The cell's size is still untested for atoms. The other functionals are at the main one's lattice constant, so part of their spread is strain. In graphene and h-BN, RPBE gains about 0.8 eV for each Å by which the sheet's bonds lengthen in all, which can be most of a low barrier, and rev-vdW-DF2 a third of that. "], "members": [{"member": "monolayer 1H-MoS₂", "note": "At the top of the path the guest has pulled one of the sheet's atoms from its place.", "r²SCAN+rVV10": 3.24, "HSE06+D3(BJ)": 3.55, "rev-vdW-DF2": 3.17, "RPBE+D3(0)": 2.83}, {"member": "monolayer 1H-WSe₂", "r²SCAN+rVV10": 2.99, "HSE06+D3(BJ)": 3.28, "rev-vdW-DF2": 2.97, "RPBE+D3(0)": 2.56}, {"member": "monolayer 1H-WS₂", "r²SCAN+rVV10": 2.87, "HSE06+D3(BJ)": 3.14, "rev-vdW-DF2": 2.86, "RPBE+D3(0)": 2.51}], "agreement": {"margin": 0.1, "all methods": {"on_each_member's_sign": {"agree": 3, "disagree": 0}, "on_each_pair's_order": {"agree": 2, "disagree": 0, "too_close_to_tell": 1}}, "HSE06+D3(BJ) against r²SCAN+rVV10": {"on_each_member's_sign": {"agree": 3, "disagree": 0}, "on_each_pair's_order": {"agree": 3, "disagree": 0}, "mean_difference": 0.29, "mean_absolute_difference_as_percent_of_the_mean_size": 9.6, "mean_absolute_difference_in_changes_between_members_as_percent_of_their_mean_size": 10.8}, "rev-vdW-DF2 against r²SCAN+rVV10": {"on_each_member's_sign": {"agree": 3, "disagree": 0}, "on_each_pair's_order": {"agree": 3, "disagree": 0}, "mean_difference": -0.0333, "mean_absolute_difference_as_percent_of_the_mean_size": 1.1, "mean_absolute_difference_in_changes_between_members_as_percent_of_their_mean_size": 16.2}, "RPBE+D3(0) against r²SCAN+rVV10": {"on_each_member's_sign": {"agree": 3, "disagree": 0}, "on_each_pair's_order": {"agree": 2, "disagree": 0, "too_close_to_tell": 1}, "mean_difference": -0.4, "mean_absolute_difference_as_percent_of_the_mean_size": 13.2, "mean_absolute_difference_in_changes_between_members_as_percent_of_their_mean_size": 18.9}}}]}